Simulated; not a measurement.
{"what": "the N 1s and Al 2p XPS lines at a defect", "defect": "interstitial H", "place": "5.8 Å into the Al₀.₂₅Ga₀.₇₅N from interface 2, the N face, (000-1), of Al₀.₂₅Ga₀.₇₅N under Si₃N₄", "stack": "Si₃N₄ on the polar faces of Al₀.₂₅Ga₀.₇₅N", "series": ["XPS lines: interstitial H in a stack of Si₃N₄ on the polar faces of Al₀.₂₅Ga₀.₇₅N, by its depth at interface 1, the metal face, (0001), of Al₀.₂₅Ga₀.₇₅N under Si₃N₄", "XPS lines: interstitial H beside site 63 in a stack of Si₃N₄ on the polar faces of Al₀.₂₅Ga₀.₇₅N, and in stacks of the same bonding, by the channel's share of Al"], "model": "The clean cell has 292 atoms and is 11.5 × 11.5 Å in the plane. It repeats 12 Å of Al₀.₂₅Ga₀.₇₅N and 11 Å of amorphous Si₃N₄, with no vacuum. In the plane the Al₀.₂₅Ga₀.₇₅N has r²SCAN's lattice constant of GaN (a = 3.184 Å). About a quarter of each plane's cations are Al, at random, but its band edges are an ordered alloy's. The film is one small network of about 3.0 g/cm³, which stands in for the glass. 10% of its atoms are H, which its band edges and permittivity leave out. Interface 1 has ten Ga–N and three Al–N bonds to the film. Interface 2 has seven N–Si bonds to the film, with three threefold N atoms left unbonded to it. Both faces' bonding was chosen by counting electrons, to fill every bond and to offset the crystal's polarisation. In r²SCAN the highest filled level, which lies mostly on N in the film, is 0.5 eV over the channel's valence edge. The cell has one twofold N atom, five fourfold N atoms and one fivefold Si atom. The cell has the bonds of a model of Si₃N₄ on the polar faces of GaN. That is one of 48 networks that were annealed by switching bonds under a model of springs, with 21 H atoms on chosen sorts of site. The learned potential PET-MAD relaxed the lowest, and r²SCAN chose among eight for a low energy, a clean gap, a small field in the channel and a usual density. The cell was aged until 47 anneals and pushes with PET-MAD proposed nothing that r²SCAN put 0.01 eV lower. r²SCAN then relaxed its atoms and its period. A real interface has many local structures, and this is only one.", "method": "XPS binding energies by ΔSCF in VASP 6.6.1, with plane waves to 420 eV and PAW potentials, in the screened hybrid HSE06, the meta-GGA r²SCAN and the GGA PBEsol, each self-consistent. A binding energy is the total energy with one core electron taken from one atom, less the ground state's, with the atoms held. The valence electrons relax about the hole. The hole is spherical and has no spin, and the other core electrons are frozen, so there are no multiplets, spin–orbit splittings, satellites or widths. The structures were relaxed beforehand in our DFT code's HSE06. The runs have the one k-point (¼, ¼, ¼). The electron leaves the cell, and the hole's periodic images are removed by this study's own solution of Komsa and Pasquarello's model, with the layers' calculated optical permittivities. That leaves a lone hole at its nearest interface, with the thick layer on each side going on for ever, and with any layer of under 8.5 Å between them as it is. No layer has free carriers. The defect has the lowest form that a search found near its site, from starts that were built by rule or proposed by learned potentials. It's named as it was built, and its bonds show what it became. Only a few of the added and near atoms have a hole. Most near ones were picked for a bond to an added atom or for the largest change of their potential in our DFT code, so they aren't typical. Each charge has the spin that a search for lower electronic states found in our DFT code, and keeps it with the hole. Of the charges that stayed at the defect, those given are up to three that HSE06 has lowest as the Fermi level crosses the gap of Al₀.₂₅Ga₀.₇₅N, with the one at its top, and the neutral one of a bare O vacancy. None under −4 was tried, and those over +4 only for some impurities and added protons. The defect's own images are removed by that model too, with static permittivities, and its cell is lined up with the clean stack at the far atoms. The PAW files are Al_GW, Ga_d, H, N and Si_GW. VASP's warning from BRMIX comes once, as a charged cell's run starts from neutral atoms' densities, and is harmless there. Where mixing didn't settle, a run went on by direct minimisation, and any error from FEXCP is that first try's.", "known_errors": "Against measurements, this study's HSE06 values (r²SCAN's at metals) were off on average by 0.32 eV (28.4%) in 55 shifts of atoms at interfaces or defects (with the right sign in 50 of the 51 of 0.3 eV or more), 0.33 eV (12.1%) in 16 shifts between layers (with the right sign in 16 of the 16 of 0.3 eV or more) and 0.42 eV (42% of a typical shift of 1 eV) in 38 lines counted from another element's or from a metal's Fermi level. Our marks are 25% with nine right signs in ten for each of the first two groups, and 0.5 eV for the third. By those, the first misses. Without GeO₂'s values, whose miss led us to change Ge's PAW file, the first group was 0.29 eV (26.6%) off, and the first misses. 49 more measured values have no calculated one. A measured peak's assignment to a bonding is itself often inferred, and some were measured on another shell, as Ga's and Ge's 3d. As a test of the frozen core, HSE06's shifts between gas molecules were set against all-electron ΔSCF in PySCF: N 1s was, on average over 5 shifts, 0.07 eV (2%) off; Al 2p was, on average over 2 shifts, 0.15 eV (12%) off. In r²SCAN, a cell of twice the area moved six shifts in three clean stacks by up to 0.04 eV (4% of a shift of 1 eV), and a 4 × 4 mesh of k-points by up to 0.01. A shift between two layers includes this model's interface dipole. Its error can only be judged from the band offsets, which have the functional's own error too. In our DFT code's HSE06 its barrier for holes from Al₀.₂₅Ga₀.₇₅N into amorphous Si₃N₄, at its (0001) face, is 0.83 eV (19% of the latter layer's calculated gap) under one laboratory's measurement. Over this study's defects the size checks average 0.02, 0.03 and 0.07 eV at charges 0, ±1 and ±2 (about 9, 3 and 6% of the initial-state changes), though far-reaching forms have none. At ±3 and ±4, where few have one, the correction for the defect's images averages 0.4 eV (25%). No higher charge has one, so those are the least sure. ", "conventions": "A shift is positive where the binding energy is higher, and counts from a layer's mean line in the clean stack: N 1s and Al 2p from that of the Al₀.₂₅Ga₀.₇₅N. A mean line is that of the layer's regular inner atoms, with their mean initial state and the mean screening of up to three of them. A shift's initial-state part is that of the core's Kohn–Sham level in the ground state, and its final-state part is the rest, which comes from how the hole is screened. Each binding energy is calculated as a difference from the same line in a gas, and put on an absolute scale by the measured N 1s at 405.56 eV in NH₃ (as given in Huang, J. Chem. Theory Comput., 20, 7990, 2024) and Al 2p at 79.33 eV in Al(C₅H₇O₂)₃ (as given in Schaaf, Lawrence Berkeley Laboratory preprint LBL-4176, 1975, on an old scale that is probably about 0.2 eV low). A shift uses no measured value. The valence edge of Al₀.₂₅Ga₀.₇₅N is its bulk's, at the layer's middle in the clean stack, in each functional's own bands, and a crystal's includes spin–orbit coupling. Its distance from this cell's last filled level is our DFT code's, with r²SCAN's for PBEsol. A measurement from the Fermi level is higher by that level's height over the edge. An IAO charge is an atom's charge in our DFT code's intrinsic atomic orbitals, in HSE06, without the hole. Atoms keep their numbers in the clean stack. A depth counts from the plane that divides two layers, which an interface's own atoms can lie on either side of. Interface 1 is the metal face, (0001), of Al₀.₂₅Ga₀.₇₅N under Si₃N₄. Interface 2 is the N face, (000-1), of Al₀.₂₅Ga₀.₇₅N under Si₃N₄. Added atoms follow the last. A change is an atom's binding energy with the defect, less its own in the clean stack. Places in Å count from the defect's centre, with z across the layers. A size check is what a cell of twice the area, relaxed again, would add to a line's initial-state part, going by the potential at that atom in our DFT code's HSE06. The values don't include it.", "mean_lines_of_the_clean_stack": [{"line": "Al 2p", "layer": "Al₀.₂₅Ga₀.₇₅N", "inner_atoms": 12, "of_which_a_hole_counts_in_the_mean": 1, "shift_eV": "the zero", "Al 2p binding energy from the valence edge of Al₀.₂₅Ga₀.₇₅N, eV": {"HSE06": 71.43, "r²SCAN": 71.99, "PBEsol": 72.27}, "standard_deviation_of_their_initial_state_shifts_in_PBEsol_eV": 0.06, "slope_of_the_layer's_initial_state_shifts_along_z_in_PBEsol_eV_per_nm": -0.14, "part of the line that is screening by the other layers, in the continuum model, eV": 0.01}, {"line": "N 1s", "layer": "Al₀.₂₅Ga₀.₇₅N", "inner_atoms": 45, "of_which_a_hole_counts_in_the_mean": 1, "shift_eV": "the zero", "N 1s binding energy from the valence edge of Al₀.₂₅Ga₀.₇₅N, eV": {"HSE06": 395.01, "r²SCAN": 395.48, "PBEsol": 395.91}, "standard_deviation_of_their_initial_state_shifts_in_PBEsol_eV": 0.23, "slope_of_the_layer's_initial_state_shifts_along_z_in_PBEsol_eV_per_nm": -0.14, "part of the line that is screening by the other layers, in the continuum model, eV": 0.01}, {"line": "N 1s", "layer": "amorphous Si₃N₄", "inner_atoms": 38, "of_which_a_hole_counts_in_the_mean": 3, "shift_eV": {"HSE06": 0.16, "r²SCAN": 0.19, "PBEsol": 0.14}, "N 1s binding energy from the valence edge of Al₀.₂₅Ga₀.₇₅N, eV": {"HSE06": 395.16, "r²SCAN": 395.67, "PBEsol": 396.05}, "standard_deviation_of_their_initial_state_shifts_in_PBEsol_eV": 0.32, "slope_of_the_layer's_initial_state_shifts_along_z_in_PBEsol_eV_per_nm": 0.28, "part of the line that is screening by the other layers, in the continuum model, eV": -0.02}], "the_same_atoms_in_the_clean_stack": [{"atom": "N65", "place": "5.8 Å into the Al₀.₂₅Ga₀.₇₅N from interface 2", "bonds_angstrom": {"Al81": 1.899, "Al50": 1.929, "Ga83": 1.955, "Ga78": 1.962}, "iao_charge": -0.96, "N 1s shift, eV": {"HSE06": -0.14, "r²SCAN": -0.14, "PBEsol": -0.14}, "parts_of_PBEsol's_shift_eV": {"initial_state": -0.24, "final_state": 0.1}}, {"atom": "Al50", "place": "3.9 Å into the Al₀.₂₅Ga₀.₇₅N from interface 2", "bonds_angstrom": {"N33": 1.906, "N36": 1.913, "N65": 1.929, "N38": 1.932}, "iao_charge": 1.08, "Al 2p shift, eV": {"HSE06": 0.16, "r²SCAN": 0.16, "PBEsol": 0.15}, "parts_of_PBEsol's_shift_eV": {"initial_state": 0.14, "final_state": 0.01}}, {"atom": "Al23", "place": "1.5 Å into the Al₀.₂₅Ga₀.₇₅N from interface 2", "bonds_angstrom": {"N5": 1.795, "N11": 1.915, "N38": 1.922, "N8": 1.943}, "iao_charge": 1.09, "Al 2p shift, eV": {"HSE06": -0.04, "r²SCAN": -0.04, "PBEsol": -0.03}, "parts_of_PBEsol's_shift_eV": {"initial_state": -0.09, "final_state": 0.06}}], "with_the_defect": [{"charge": "+1", "net_spin_moment_mu_B": 0, "Fermi levels at which our DFT code's HSE06 has it lowest of the charges that stayed at the defect, in eV over the valence edge of Al₀.₂₅Ga₀.₇₅N where that layer comes nearest, in a gap of 3.72 eV": [0.0, 3.25], "place": "5.1 Å into the Al₀.₂₅Ga₀.₇₅N from interface 2", "new_bonds_angstrom": {"N5–Al50": 1.93, "N65–H293": 1.01}, "broken_bonds_angstrom": {"Al50–N65": 2.99}, "atoms_with_a_hole": [{"atom": "N65", "which": "bonded to the added H", "place": "6.1 Å into the Al₀.₂₅Ga₀.₇₅N from interface 2", "bonds_angstrom": {"H293": 1.008, "Al81": 1.905, "Ga83": 1.962, "Ga78": 1.968}, "iao_charge": -0.84, "N 1s shift, eV": {"HSE06": 1.23, "r²SCAN": 1.25, "PBEsol": 1.1}, "parts_of_PBEsol's_shift_eV": {"initial_state": 0.71, "final_state": 0.39}, "change_eV": {"HSE06": 1.38, "r²SCAN": 1.39, "PBEsol": 1.24}, "parts_of_PBEsol's_change_eV": {"initial_state": 0.94, "final_state": 0.3}, "size_check_eV": 0.03}, {"atom": "Al50", "which": "2.0 Å from the defect's centre", "place": "3.1 Å into the Al₀.₂₅Ga₀.₇₅N from interface 2", "bonds_angstrom": {"N36": 1.872, "N33": 1.885, "N38": 1.885, "N5": 1.925}, "iao_charge": 1.06, "Al 2p shift, eV": {"HSE06": 0.6, "r²SCAN": 0.58, "PBEsol": 0.54}, "parts_of_PBEsol's_shift_eV": {"initial_state": 0.56, "final_state": -0.02}, "change_eV": {"HSE06": 0.44, "r²SCAN": 0.42, "PBEsol": 0.39}, "parts_of_PBEsol's_change_eV": {"initial_state": 0.42, "final_state": -0.03}, "size_check_eV": 0.03}, {"atom": "Al23", "which": "4.3 Å from the defect's centre", "place": "1.3 Å into the Al₀.₂₅Ga₀.₇₅N from interface 2", "bonds_angstrom": {"N5": 1.848, "N11": 1.881, "N8": 1.893, "N38": 1.945}, "iao_charge": 1.12, "Al 2p shift, eV": {"HSE06": 0.84, "r²SCAN": 0.82, "PBEsol": 0.78}, "parts_of_PBEsol's_shift_eV": {"initial_state": 0.72, "final_state": 0.06}, "change_eV": {"HSE06": 0.88, "r²SCAN": 0.85, "PBEsol": 0.81}, "parts_of_PBEsol's_change_eV": {"initial_state": 0.81, "final_state": 0.0}, "size_check_eV": 0.03}], "near_atoms_angstrom": {"H293": [0.0, 0.0, 0.0], "N65": [0.02, 0.17, 0.99], "Al50": [0.09, 0.22, -2.0], "Ga78": [-0.42, -1.68, 1.5], "N33": [-0.39, -1.58, -1.76], "Al81": [-1.29, 1.48, 1.43], "Ga83": [1.86, 0.69, 1.44], "N36": [-1.26, 1.51, -1.83], "N38": [1.91, 0.71, -1.84], "N62": [-2.19, -2.1, 0.8], "N64": [0.92, -2.89, 0.8], "Ga49": [0.94, -2.87, -1.14], "Ga47": [-2.16, -2.11, -1.16], "N63": [-3.0, 0.92, 0.81], "N68": [3.13, -0.6, 0.72], "Ga48": [-3.0, 0.97, -1.14], "Al53": [3.12, -0.58, -1.17], "Al23": [1.9, 0.67, -3.79]}, "PBEsol's initial-state changes of the near atoms' lines, with no hole, eV": {"N65 1s": 0.94, "Al50 2p": 0.42, "Ga78 2p": 0.35, "N33 1s": 0.5, "Al81 2p": 0.32, "Ga83 2p": 0.36, "N36 1s": 0.43, "N38 1s": 0.45, "N62 1s": 0.33, "N64 1s": 0.32, "Ga49 2p": 0.32, "Ga47 2p": 0.32, "N63 1s": 0.31, "N68 1s": 0.32, "Ga48 2p": 0.31, "Al53 2p": 0.32}}, {"charge": "−1", "net_spin_moment_mu_B": 0, "Fermi levels at which our DFT code's HSE06 has it lowest of the charges that stayed at the defect, in eV over the valence edge of Al₀.₂₅Ga₀.₇₅N where that layer comes nearest, in a gap of 3.72 eV": [3.26, 3.72], "place": "4.6 Å into the Al₀.₂₅Ga₀.₇₅N from interface 2", "new_bonds_angstrom": {"Al50–H293": 1.76, "Al51–H293": 1.8, "Al56–H293": 1.76}, "atoms_with_a_hole": [{"atom": "N65", "which": "2.3 Å from the defect's centre", "place": "5.9 Å into the Al₀.₂₅Ga₀.₇₅N from interface 2", "bonds_angstrom": {"Al81": 1.898, "Ga78": 1.918, "Ga83": 1.953, "Al50": 1.957}, "iao_charge": -0.95, "N 1s shift, eV": {"HSE06": -0.71, "r²SCAN": -0.69, "PBEsol": -0.65}, "parts_of_PBEsol's_shift_eV": {"initial_state": -0.73, "final_state": 0.08}, "change_eV": {"HSE06": -0.57, "r²SCAN": -0.55, "PBEsol": -0.51}, "parts_of_PBEsol's_change_eV": {"initial_state": -0.49, "final_state": -0.02}, "size_check_eV": 0.01}, {"atom": "Al50", "which": "bonded to the added H", "place": "4.0 Å into the Al₀.₂₅Ga₀.₇₅N from interface 2", "bonds_angstrom": {"H293": 1.757, "N36": 1.941, "N65": 1.957, "N38": 1.96, "N33": 1.992}, "iao_charge": 1.03, "Al 2p shift, eV": {"HSE06": -0.5, "r²SCAN": -0.48, "PBEsol": -0.49}, "parts_of_PBEsol's_shift_eV": {"initial_state": -0.42, "final_state": -0.07}, "change_eV": {"HSE06": -0.66, "r²SCAN": -0.64, "PBEsol": -0.63}, "parts_of_PBEsol's_change_eV": {"initial_state": -0.56, "final_state": -0.07}, "size_check_eV": 0.01}, {"atom": "Al23", "which": "3.7 Å from the defect's centre", "place": "1.4 Å into the Al₀.₂₅Ga₀.₇₅N from interface 2", "bonds_angstrom": {"N5": 1.802, "N38": 1.879, "N11": 1.923, "N8": 1.949}, "iao_charge": 1.08, "Al 2p shift, eV": {"HSE06": -0.61, "r²SCAN": -0.6, "PBEsol": -0.56}, "parts_of_PBEsol's_shift_eV": {"initial_state": -0.61, "final_state": 0.05}, "change_eV": {"HSE06": -0.57, "r²SCAN": -0.56, "PBEsol": -0.53}, "parts_of_PBEsol's_change_eV": {"initial_state": -0.52, "final_state": -0.01}, "size_check_eV": 0.0}], "near_atoms_angstrom": {"H293": [0.0, 0.0, 0.0], "Al50": [-0.39, -1.59, -0.62], "Al56": [1.6, 0.47, -0.55], "Al51": [-1.23, 1.19, -0.58], "N65": [-0.48, -1.77, 1.32], "N39": [0.45, 1.86, -1.25], "N71": [1.76, 0.57, 1.35], "N36": [-1.82, -0.48, -1.31], "N66": [-1.32, 1.31, 1.35], "N38": [1.42, -1.29, -1.3], "Al81": [-1.74, -0.47, 1.91], "Ga83": [1.3, -1.24, 1.93], "Al84": [0.43, 1.79, 1.93], "Ga24": [0.44, 1.78, -3.14], "Al23": [1.3, -1.3, -3.18], "Al53": [2.64, -2.52, -0.64], "Ga21": [-1.68, -0.52, -3.26]}, "PBEsol's initial-state changes of the near atoms' lines, with no hole, eV": {"Al50 2p": -0.56, "Al56 2p": -0.57, "Al51 2p": -0.5, "N65 1s": -0.49, "N39 1s": -0.74, "N71 1s": -0.47, "N36 1s": -0.7, "N66 1s": -0.46, "N38 1s": -0.76, "Al81 2p": -0.34, "Ga83 2p": -0.33, "Al84 2p": -0.33, "Ga24 2p": -0.5, "Al23 2p": -0.52, "Al53 2p": -0.48, "Ga21 2p": -0.5}}], "agreement_of_the_functionals_on_the_changes": {"margin": 0.1, "all methods": {"on_each_atom's_sign": {"agree": 6, "disagree": 0}, "on_each_pair's_order": {"agree": 12, "disagree": 0, "too_close_to_tell": 3}}, "r²SCAN against HSE06": {"on_each_atom's_sign": {"agree": 6, "disagree": 0}, "on_each_pair's_order": {"agree": 12, "disagree": 0, "too_close_to_tell": 3}, "mean_difference": 0.00167, "mean_absolute_difference_as_percent_of_the_mean_size": 2.4, "mean_absolute_difference_in_changes_between_atoms_as_percent_of_their_mean_size": 2.4}, "PBEsol against HSE06": {"on_each_atom's_sign": {"agree": 6, "disagree": 0}, "on_each_pair's_order": {"agree": 12, "disagree": 0, "too_close_to_tell": 3}, "mean_difference": -0.0217, "mean_absolute_difference_as_percent_of_the_mean_size": 8.7, "mean_absolute_difference_in_changes_between_atoms_as_percent_of_their_mean_size": 9.1}}, "median minutes for one hole on 32 CPUs, with each functional starting from the last one's orbitals": {"PBEsol": 5.9, "r²SCAN": 5.8, "HSE06": 43.9}, "run_times": ["single points of the ground state in VASP, in PBEsol, then r²SCAN, then HSE06, 3 runs (292 to 293 atoms): 3,664 to 5,757 s each on 32 vCPUs (AMD EPYC).", "single points with a core hole in VASP, in PBEsol, then r²SCAN, then HSE06, 14 runs (292 to 293 atoms): 2,336 to 4,855 s each on 32 vCPUs (AMD EPYC, Intel Xeon)."]}